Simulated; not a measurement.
{"film": "amorphous Ga–Zn oxide (Ga:Zn = 2:1)", "defect": "one added H", "method": "Plane-wave PAW DFT in VASP 6.6.1, with the potentials In_d, Ga_d_GW, Zn, O and H, at 450 eV, in a periodic amorphous cell of about 72 metal atoms, made self-consistent at the one k-point (¼, ¼, ¼). Each run begins with a rough one in PBEsol, which in a charged cell gives a BRMIX warning, as it starts from neutral atoms. Every run is a single point at a structure that r²SCAN relaxed in our DFT code, in a cell that a learned potential had quenched. A defect's structure is a minimum from a search about one site. It needn't be the lowest there, nor its charge the stable one. The cell has one defect for about 100 O, and a uniform background cancels any charge. Its O are matched to the perfect film's by the least movement, which also names any vacant site, and a distance from the defect is from the nearest of that site and its H. r²SCAN and LAK are meta-GGAs, and HSE06 is a screened hybrid. A shift is a core electron's binding energy, as XPS sees it, less its element's mean in the perfect cell. An initial-state shift has no hole, and is that of the depth of r²SCAN's 1s level, for the metals too. A shift with the hole comes from the cost in total energy of taking an electron from one atom's O 1s, In 3d, Ga 2p or Zn 2p shell and out of the cell, while the valence electrons relax, without spin, and the atoms and the other core electrons are held. That cost less the 1s level's depth is set against its mean over eight O, or two atoms of that metal, drawn at random from the perfect cell, and the difference is added to the initial-state shift. A defect's cell is aligned with the perfect one on the levels of the half of the atoms that lie furthest from the defect. The atoms described are any hydroxyl's O, the nearest metal to any H on metal and, where electrons are trapped, the nearby metal or pair of metals whose spheres gain most s electrons in r²SCAN. Beside an H, those must also match the metals that hold the electrons in our DFT code. If that leaves no O or no metal, the most changed one is added, which is that within 4 Å whose 1s level the defect moves most, up or down. In, Ga and Zn count as bonded to O within 2.65, 2.35 and 2.5 Å, and to H within 2.45, 2.2 and 2.25, and H to O within 1.3.", "film's_making": "The film is modelled by 8 cubic, periodic and stoichiometric cells of 168 atoms, with no surface and no hydrogen of their own. A learned potential cooled each from a melt, at 10 K/ps from 1,900 to 700 K, at no pressure. r²SCAN relaxed the cells to zero pressure, though a cube keeps a shear stress of about 1 GPa, and aged them: it put a vacancy (neutral, and +2) or a proton at each O, or a hydride beside each metal atom, relaxed, undid that and relaxed again, and kept any form that was over 0.04 eV lower with no O–O or metal–metal bond. A wider search can still find lower ones. A sputtered or ALD film isn't made so, and its structure may differ.", "known_errors": "An initial-state shift can have the wrong sign beside a defect: in our first 450 or so defects, r²SCAN's hole added 0.4 to 1.0 eV at a hydroxyl, and took 0.3 to 1.0 eV from a metal with trapped electrons, 0.2 ± 0.1 from a hydride's metal and 0.1 ± 0.2 from an O beside a vacancy. Beside a charged defect that was alone, with no free carriers, the shifts would be roughly 0.2 eV higher for each positive charge and lower for each negative one, which can be 100% of them, and that isn't added. The few drawn atoms leave the zero of the shifts with a hole unsure by about 0.04 eV, or 8% of a shift of 0.5 eV. In five defects' cells, a cutoff of 600 eV or four k-points moved r²SCAN's shifts by at most 0.01 eV, or 2% of their mean size. Between gases, such shifts were within about 5% of those of PySCF with all electrons, though each metal had only two or three gases. No larger cell was tried, and no second code has repeated a film.", "lab_check": "Against hydroxyls' measured O 1s shifts in eight crystalline hydroxides and oxyhydroxides, r²SCAN's were 14% (0.16 eV) off on average, mostly too small, which passes our bar of 25%. LAK's and HSE06's were 12% off. In amorphous InGaZnO₄, ZnGa₂O₄ and ZnAl₂O₄, seven separations of O 1s from a metal's line, less the same in that metal's own oxide, were 92% (0.23 eV) off in r²SCAN, which misses that bar, though the sources themselves scatter by 0.1 to 0.3 eV. The shifts of metal–metal bonds in GaSe and InSe had the right sign and were 33% too small, but are too few for a test. No shift at a vacancy or a hydride was checked.", "series": "XPS shifts: added H atoms in amorphous Ga–Zn oxide (Ga:Zn = 2:1)", "cell": {"name": "cell 5, site 133", "atoms_with_no_defect": "Ga48 Zn24 O96", "side_Å": 12.79, "film's_density_g/cm³": 5.08}, "charge": "−1", "hydrogen_is": "H on metal", "atoms_within_4_Å_of_the_defect_or_described_below,_by_their_numbers_in_this_cell,_xyz_in_Å": "H 168: 0.00 0.00 0.00; Ga 5: 0.91 0.15 1.28; Ga 47: -0.52 -2.60 0.54; O 120: 1.23 -2.43 -0.02; O 159: -1.93 -1.60 1.10; O 79: 0.65 1.95 1.88; Zn 63: 0.84 -1.82 -1.98; O 129: 2.68 0.36 0.85; O 134: 0.47 -0.98 2.67; Zn 49: -2.65 -1.16 -0.63; O 128: -1.16 -2.45 -1.29; Ga 25: 0.20 2.99 0.42; O 95: -1.48 2.69 -0.13; Zn 60: -1.57 -0.60 2.72; O 133: 1.55 2.67 -0.84; O 151: 0.10 -0.62 -3.30; Ga 18: -2.81 1.80 0.78; O 121: -3.34 0.62 -0.54; O 110: -2.34 1.18 2.41; O 142: -0.62 2.10 -2.92; O 126: 2.75 -0.91 -2.25; Ga 23: 2.99 2.11 0.29; Zn 59: 3.65 -0.39 -0.66", "about_this_form": ["This form came from a search for H on metal, which usually isn't the lowest at this charge: in r²SCAN a hydroxyl beside a metal–metal bond is often lower.", "The film doesn't go back once this defect is undone, so its changes include a lasting rearrangement."], "atoms": [{"line": "O 1s of atom 159", "is": "the most changed O within 4 Å", "neighbours_(and_how_many_O_each_metal_has)": "Ga at 1.82 Å (4 O), Zn at 1.92 Å (4 O), Zn at 1.94 Å (5 O)", "from_the_defect_Å": 2.74, "in_the_perfect_film": "Ga at 1.86 Å (4 O), Ga at 1.90 Å (4 O), Zn at 1.99 Å (4 O)", "moved_from_there_Å": 1.47, "initial-state_shift_in_r²SCAN_eV": -0.77, "of_which_the_change_from_the_perfect_film_eV": -1.01, "shift_with_the_hole_eV": {"r²SCAN": -0.88, "LAK": -0.91, "HSE06": -0.92}}, {"line": "Ga 2p of atom 5", "is": "the nearest metal to an H on metal", "neighbours": "O at 1.84, 1.85 and 1.91 Å; H at 1.57 Å; nearest metal Zn at 2.96 Å", "from_the_defect_Å": 1.57, "in_the_perfect_film": "O at 1.80, 1.84, 1.89 and 1.90 Å; nearest metal Zn at 2.89 Å", "moved_from_there_Å": 0.28, "initial-state_shift_in_r²SCAN_eV": -0.31, "of_which_the_change_from_the_perfect_film_eV": -0.23, "shift_with_the_hole_eV": {"r²SCAN": -0.44, "LAK": -0.42, "HSE06": -0.48}}], "other_atoms_within_4_Å": {"columns": "the atom (and its neighbours), its distance from the defect in Å, its initial-state shift in r²SCAN, and the change in that from the perfect film, in eV", "rows": ["Ga 47 (4 O) 2.70 0.15 0.15", "O 120 (Ga2Zn) 2.73 0.26 -0.04", "O 79 (Ga3) 2.78 -0.17 -0.18", "Zn 63 (5 O, was 4 O) 2.81 0.14 -0.40", "O 129 (Ga2Zn) 2.83 -0.32 -0.09", "O 134 (Ga2Zn) 2.88 -0.30 0.11", "Zn 49 (4 O) 2.96 -0.14 -0.17", "O 128 (Ga2Zn2, was Ga2Zn) 3.00 0.25 0.29", "Ga 25 (4 O) 3.03 -0.04 -0.03", "O 95 (Ga2Zn) 3.08 -0.24 0.03", "Zn 60 (5 O, was 4 O) 3.20 -0.59 -0.84", "O 133 (Ga3) 3.20 0.74 0.15", "O 151 (GaZn2) 3.36 -0.78 -0.53", "Ga 18 (4 O) 3.43 -0.36 0.00", "O 121 (Ga2Zn) 3.44 0.16 0.05", "O 110 (Ga2Zn) 3.56 -0.43 -0.07", "O 142 (Ga2Zn2) 3.65 -0.08 -0.01", "O 126 (GaZn3) 3.66 0.07 -0.27", "Ga 23 (4 O) 3.67 0.36 0.01", "Zn 59 (4 O) 3.73 -0.20 -0.02"]}, "initial-state_shifts_in_r²SCAN_of_the_cell's_96_O": {"mean_change_from_the_perfect_film_of_the_13_within_4_Å_eV": -0.12, "greatest_eV": {"here": 0.97, "at_the_same_sites_in_the_perfect_film": 0.9}, "number_over_+0.8_eV": {"here": 2, "at_the_same_sites_in_the_perfect_film": 1}}, "rough_addition_to_the_shifts_beside_the_defect_if_it_were_alone,_with_no_background_or_free_carriers,_as_a_point_charge_in_the_film's_calculated_static_permittivity_eV": -0.25, "mean_seconds_for_one_hole_on_16_vCPUs,_with_the_last_two_starting_from_r²SCAN's_orbitals": {"the start in PBEsol": 245, "r²SCAN": 287, "LAK": 338, "HSE06": 2839}, "run_times": ["r²SCAN ground state, with core levels and field gradients, in VASP, 2 runs (168 to 169 atoms): 557 to 681 s each on 16 vCPUs (AMD EPYC).", "single points with a core hole in r²SCAN, then LAK, then HSE06, in VASP, 2 runs (169 atoms): 2,523 to 4,899 s each on 16 vCPUs (AMD EPYC).", "LAK ground state, with core levels and field gradients, in VASP (169 atoms): 845 s on 16 vCPUs (Intel Xeon).", "HSE06 ground state, with core levels and field gradients, in VASP (169 atoms): 3,532 s on 16 vCPUs (AMD EPYC)."]}